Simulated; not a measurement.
{"formula": "Pd5ZnSe", "space_group": "P4/mmm", "property": "Raman spectrum", "method": {"name": "harmonic modes at Γ, from force constants by perturbation theory in r²SCAN", "program": "The DFT code, with our own scripts for the modes and their symmetries", "known_error": "In our tests on 8 metals, half of 23 measured Raman lines were met within 2.1%, but three were 13 to 15% off."}, "notes": ["The lines' areas aren't calculated.", "The k-points can move a metal's low modes far: in our tests a denser mesh raised one by half in one metal, and made a large imaginary one real in another."], "caution": "Some of these results are doubtful; see the notes after them.", "values": {"lines_allowed_by_symmetry": 4, "strongest_line_cm-1": null, "strongest_line_percent_of_area": null, "strongest_line_efficiency_1e-9_per_cm_per_sr": null, "total_efficiency_1e-9_per_cm_per_sr": null, "lines": [{"frequency_cm-1": 81, "symmetry": "Eg", "kinetic_energy_and_motion": "Pd 100%"}, {"frequency_cm-1": 127, "symmetry": "B1g", "kinetic_energy_and_motion": "Pd 100%"}, {"frequency_cm-1": 129, "symmetry": "A1g", "kinetic_energy_and_motion": "Pd 100%"}, {"frequency_cm-1": 194, "symmetry": "Eg", "kinetic_energy_and_motion": "Pd 100%"}], "optical_modes_by_where_symmetry_allows_them": {"Raman": "A1g + B1g + 2Eg", "infrared": "3A2u + 4Eu", "neither Raman nor infrared": "B2u"}}, "structure": {"cell": {"a": 3.955, "c": 6.997}, "sites": [["Pd", "1a", 0, 0, 0], ["Pd", "4i", 0, 0.5, 0.2708], ["Zn", "1c", 0.5, 0.5, 0], ["Se", "1b", 0, 0, 0.5]], "relaxed_in": "r²SCAN", "starting_structure": "a calculated one from the Materials Project"}, "ground_state": {"method": "r²SCAN", "program": "dft", "energy_above_hull_meV_per_atom": 0, "magnetic_order": "none"}, "notes_on_the_results": {"notes": ["In r²SCAN the crystal has no gap, so any laser would be in resonance.", "A separate calculation of its harmonic spectrum, by frozen waves, found no imaginary mode at its own wavevectors."]}, "run_times": {"this_property": ["r²SCAN DFPT Γ-point phonons with their ground state (7 atoms, 810 k-points): 9.8 min on 16 vCPUs (Intel Xeon)."]}}